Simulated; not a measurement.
{"formula": "V12PtAl3", "space_group": "Pmmm", "property": "surface energy and work function", "of": {"face": "(0 0 1)", "terminations": ["V, with V2Al at 1.13 Å beneath it as cut", "V2Al, with V at 1.28 Å and V2Al at 2.40 Å beneath it as cut"]}, "method": {"name": "r²SCAN on a slab", "program": "dft"}, "notes": ["The cut breaks 39.5 V–V (2.55 to 2.96 Å) and 26.3 V–Al (2.67 to 2.70 Å) bonds per nm², for the two new faces together.", "The slab's two sides differ, so its energy and stress are their means, and any pair of numbers is in the order of the terminations.", "The slab is bare and stoichiometric. A learned potential (PET-OMat) chose its cut and starting positions, from which r²SCAN relaxed it, with its middle held.", "The values leave out spin–orbit coupling.", "The remaining notes are on the crystal's structure and ground state.", "r²SCAN can give a metal moments that are too large, or that the real one lacks, and can choose the wrong order."], "caution": "Some of these results are doubtful; see the notes after them.", "structure": {"cell": {"a": 4.787, "b": 4.764, "c": 9.615}, "sites": [["V", "2m", 0, 0.2493, 0], ["V", "2n", 0, 0.2471, 0.5], ["V", "2s", 0.5, 0, 0.1203], ["V", "2s", 0.5, 0, 0.3673], ["V", "4x", 0.2551, 0.5, 0.2499], ["Pt", "1f", 0.5, 0.5, 0], ["Al", "1h", 0.5, 0.5, 0.5], ["Al", "2q", 0, 0, 0.2506]], "relaxed_in": "r²SCAN", "starting_structure": "a calculated one from the Alexandria database", "slab": {"atoms": 32, "thickness_A": 19.2, "surface_cell": {"a": 4.79, "b": 4.76, "gamma": 90.0}}}, "values": {"mean_surface_energy_J_per_m2": null, "work_function_eV": null}, "ground_state": {"method": "r²SCAN", "program": "dft", "energy_above_hull_meV_per_atom": 65, "magnetic_order": "antiferromagnetic"}, "notes_on_the_results": {"notes": ["The slab, or the cell that it's set against, may not have kept the crystal's state of spins and orbitals. So its figures are unreliable, and none is given as a value."], "on_the_method": {"known_error": "None applies, since it gives no value."}}, "run_times": {"this_property": ["The learned potential PET-OMat, first guess at the structure, which DFT may not use (16 atoms): 7 s on 4 vCPUs (AMD EPYC).", "The learned potential PET-OMat, screening and relaxations of candidate slabs, 3 runs (at most 96 atoms): from 54 s (1 face) to 5.1 min (15 faces) on 16 vCPUs (AMD EPYC), summing to 7.7 min.", "r²SCAN relaxation in a fixed cell, 5 runs (spin-polarised, cell with vacuum): from 2.1 min to 14 min (both of those: 48 atoms, 32 k-points, 6 steps) on 16 vCPUs, summing to 36 min.", "r²SCAN single point, 9 runs (spin-polarised): from 51 s (16 atoms, 1,008 k-points) to 32 min (96 atoms, 36 k-points, cell with vacuum) on 16 vCPUs, summing to 60 min.", "r²SCAN relaxation in a fixed cell, with its SCF unconverged, 2 runs (64 atoms, 36 k-points, spin-polarised, cell with vacuum): 54 to 94 min each on 16 vCPUs.", "r²SCAN relaxation in a fixed cell, out of memory (64 atoms, 36 k-points, spin-polarised, cell with vacuum): 8 s on 32 vCPUs (Intel Xeon).", "Together these used 67 vCPU-hours.", "These runs were for 6 cuts of its faces together."]}}